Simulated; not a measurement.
{"material": "amorphous Zn₅₅Al₂₆In₁₃Si₆ oxide", "nominal_atomic_percent": {"Al": 11.53, "In": 5.76, "O": 55.65, "Si": 2.66, "Zn": 24.39}, "how_its_cells_were_made": "The learned potential PET-MAD-S 1.6 cooled 6 melts of about 102 atoms (starting temperature 3000 to 3400 K) at 66 to 76 K/ps, with its pressure corrected to DFT's, to 45% of their starting temperature, and then to 300 K in a few ps. VASP, in r²SCAN+rVV10 without spin, then relaxed each glass's atoms and volume at 0 K. Springs kept the hot anions from pairing. So fast a quench leaves more disorder than a real glass has, and the composition may really crystallise or unmix.", "cell": "Number 6 of 6. One cell's values scatter about the glass's.", "atoms_in_the_cell": {"Al": 12, "In": 6, "O": 58, "Si": 3, "Zn": 25}, "structure": {"method": "A learned potential's quench, last relaxed in r²SCAN+rVV10 by our DFT code.", "cubic_cell_side_angstrom": 10.896, "positions_angstrom": {"Al": [[7.78, 8.58, 6.5], [1.15, 3.25, 1.18], [9.54, 5.65, 7.38], [5.05, 3.97, 7.25], [1.93, 0.56, 8.16], [2.39, 4.7, 6.14], [9.87, 4.64, 10.26], [8.03, 3.14, 8.27], [0.05, 7.93, 6.25], [1.53, 0.37, 2.24], [1.93, 5.22, 2.94], [5.57, 9.34, 8.88]], "In": [[7.05, 4.36, 0.33], [7.07, 1.23, 1.22], [6.93, 0.13, 4.1], [4.22, 3.2, 1.09], [10.04, 9.22, 3.89], [4.61, 7.36, 6.76]], "O": [[8.57, 0.52, 0.05], [5.31, 7.35, 9.0], [0.6, 8.3, 7.91], [6.15, 0.18, 8.77], [8.59, 10.51, 2.94], [4.25, 3.98, 8.83], [10.54, 0.19, 5.04], [0.47, 8.11, 10.56], [7.24, 8.87, 8.2], [0.39, 9.94, 2.18], [9.02, 4.4, 4.0], [2.64, 6.67, 9.51], [7.52, 10.41, 6.0], [7.23, 4.62, 9.15], [3.1, 0.05, 1.55], [8.85, 5.29, 0.66], [1.51, 4.92, 4.65], [5.9, 2.47, 10.89], [1.75, 10.08, 9.32], [1.97, 6.65, 1.75], [0.47, 1.62, 1.56], [9.13, 3.1, 9.79], [9.16, 3.95, 7.11], [7.56, 3.09, 2.15], [4.47, 9.65, 10.34], [1.98, 0.25, 6.43], [2.79, 6.39, 6.56], [3.44, 1.23, 8.7], [4.86, 2.69, 2.99], [0.69, 1.72, 8.56], [6.54, 7.81, 5.41], [9.41, 8.65, 5.84], [0.97, 8.42, 4.86], [5.04, 0.48, 5.22], [3.87, 3.73, 5.95], [8.64, 1.4, 7.87], [0.66, 4.34, 10.73], [7.81, 2.04, 4.62], [4.19, 9.25, 7.68], [5.04, 5.17, 0.63], [3.62, 5.88, 3.61], [10.02, 10.14, 9.21], [10.2, 5.79, 8.99], [9.93, 7.48, 2.72], [0.29, 4.42, 2.43], [10.86, 6.21, 6.43], [2.04, 0.8, 3.9], [2.56, 2.44, 0.01], [5.76, 0.11, 2.37], [5.69, 5.56, 6.88], [5.21, 8.02, 2.08], [3.94, 8.51, 5.02], [1.57, 4.22, 7.65], [0.66, 2.47, 5.54], [6.54, 4.5, 4.28], [6.31, 2.71, 7.5], [2.58, 3.86, 2.08], [8.16, 6.66, 7.01]], "Si": [[0.35, 9.11, 9.3], [7.71, 3.45, 3.77], [1.07, 0.93, 5.22]], "Zn": [[9.96, 1.33, 9.58], [8.1, 10.55, 8.93], [7.13, 5.84, 5.51], [3.18, 0.48, 10.55], [4.38, 5.73, 9.69], [3.14, 8.52, 9.38], [6.9, 6.38, 8.48], [10.89, 3.07, 7.34], [2.46, 7.26, 4.69], [0.49, 8.05, 1.62], [9.6, 5.63, 2.43], [9.03, 0.9, 6.05], [3.7, 10.16, 5.98], [4.64, 9.67, 1.39], [10.82, 3.83, 4.31], [4.1, 1.09, 3.58], [2.39, 3.19, 9.11], [9.81, 0.21, 1.5], [1.33, 6.19, 10.84], [4.58, 4.2, 4.15], [4.12, 6.5, 1.81], [6.22, 0.8, 6.86], [1.26, 6.21, 8.1], [5.44, 8.11, 3.89], [5.23, 1.92, 9.13]]}}, "density": {"method": "The volume that VASP's r²SCAN+rVV10 gave after the learned potential's quench.", "known_error": "It was 4% from the measured density (root mean square) in 45 oxide glasses and dense films.", "g_per_cm3": 4.7}, "thermal_conductivity": {"method": "Calculated by the harmonic theory of Allen and Feldman, in r²SCAN+rVV10 without spin, by our plane-wave PAW DFT code. That relaxed the cell's atoms again at its volume, to 0.003 eV/Å, and found its force constants by perturbation theory, at 500 eV and Γ. They were interpolated to 4×4×4 wavevectors, with the long-ranged forces of the Born charges. A mode's diffusivity sums its couplings to the others by the heat flux, and we gave that sum's delta function a Gaussian's standard deviation of 1.1 meV, which is four spacings of the lower half of the modes. The modes have Bose–Einstein statistics, and the structure is frozen at every temperature. Anharmonicity, the long free paths of sound waves, any electrons' heat and a film's interfaces are left out.", "known_error": "It usually reads low, and it failed its check on films. For about 55 bulk oxide glasses at room temperature, it gave a median 0.8 of the measured value, and 0.65 to 1.1 for eight in ten. About a quarter of those were measured as diffusivities, which we multiplied by our own heat capacities. For 19 oxide and nitride films the median was 0.8 too, but that range was 0.5 to 1.6, and it predicted the changes between one laboratory's films no better than assuming none. In–Zn and In–Ga–Zn oxides read 0.45 to 0.75, and no oxide of Hf or Zr could be checked. Other temperatures are nearly unchecked, and the cold values can be much lower still, as Si₃N₄'s was at 100 K.", "at_300_k_w_per_m_k": 0.742, "along_x_y_and_z_at_300_k_w_per_m_k": [0.768, 0.727, 0.73], "by_temperature_w_per_m_k": {"100 K": 0.402, "150 K": 0.535, "200 K": 0.629, "250 K": 0.695, "300 K": 0.742, "400 K": 0.8, "500 K": 0.832, "600 K": 0.852}}, "dielectric_response": {"method": "Perturbation theory in r²SCAN+rVV10 by our DFT code, on a shifted 2×2×2 mesh, with the ions' part from the harmonic modes at Γ. One soft mode can dominate that part in a cell.", "known_error": "These weren't themselves checked against measurements. In 356 oxide cells both constants were a median 2% above those of a method in VASP, whose static constant erred by about 25% against measured oxides. That one was 1.6 to 1.8 times too high for five of nine films with much La or Zr, and only 0.4 to 0.6 of the four highest measured constants, those of Nb₂O₅, SrTa₂O₆, LaLuO₃ and a bismuth borate.", "electronic_dielectric_constant": 3.48, "static_dielectric_constant": 10.5, "mean_born_charges_e": {"Al": 2.7, "In": 3.02, "O": -1.94, "Si": 3.34, "Zn": 2.09}}, "run_times": ["r²SCAN+rVV10 relaxation, perturbation theory with a field and Allen–Feldman sums in our DFT code (104 atoms): 531 s on 16 vCPUs (AMD EPYC)."]}